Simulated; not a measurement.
{"title": "the dangling bond of (*Ge)₂(*GeH)Ge• taking F from COF₂, on Ge(100)-(2×1), with one H on each dimer atom", "sort": "a dangling bond's halogenation", "process": "chemical etching, by neutral molecules or atoms in a vacuum, with no ions, light or solvent", "equation": "(*Ge)₂(*GeH)Ge• + COF₂(g) → (*Ge)₂(*GeH)GeF + COF(g)", "notation": "A star marks an atom that is bound to the rest of the solid, a dot a dangling bond, and (g) one molecule or atom in the gas.", "surface": "Ge(100)-(2×1), with one H on each dimer atom. On the reacting Ge atom, H was taken off, which leaves a dangling bond.", "molecules": ["COF₂, carbonyl fluoride"], "series": [{"series": "A dangling bond takes a halogen from a molecule (the surface: Ge(100)-(2×1), with one H on each dimer atom; the site: 1; the atom's end groups: none; the atom's bonds to the solid: 3)", "what_changes": "the etchant", "here": "COF₂"}, {"series": "A dangling bond takes a halogen from a molecule (the etchant: COF₂; the atom's end groups: none; the atom's bonds to the solid: 3)", "what_changes": "the surface and its site", "here": "Ge(100)-(2×1), with one H on each dimer atom; site 1; (*Ge)₂(*GeH)Ge"}], "method": {"slab": "The slab was cut from the bulk crystal, with 7 atomic layers and an H-capped back. The lowest 2 layers and their H are held. For this record DFT relaxed all but the 32 held atoms of the slab's 79 (Ge₅₆H₂₃), in a periodic cell of 11.31 by 11.31 Å at 90° (1.28 nm²) that is 25 Å high. The cell's sides and the held atoms' places were set beforehand, with our DFT code, another plane-wave PAW code.", "dft": "Plane-wave PAW DFT in VASP 6.6.1, with a cutoff of 500 eV, a 2×2 mesh of k-points shifted from Γ by 0.5 and 0.5 of a step, Gaussian smearing of 0.01 eV and a dipole correction. Each gas is one molecule in a box, at the same cutoff. The PAW datasets are VASP's C_GW_new, F_GW_new, Ge_GW, Ge_d, H_GW and O_GW_new, whose projectors are applied in real space on slabs. Of an element's two, the one with the d shell as valence is for its atoms in the bonds that the search named, those that leave, those bound to N, O or F before the step, and a gas's. Structures were converged on r²SCAN+rVV10's own forces, to 0.045 eV/Å unless a doubt says otherwise, by our optimiser, in which a learned potential only chooses the next point. Each energy is then a single point from a fresh start, with its total moment held at a whole number. Where a closed shell on a slab had orbitals that polarise easily, or a narrow gap, a start with opposed moments was tried too, and a triplet if that won, if the gap was narrow or, in r²SCAN+rVV10, if one atom had filled and empty levels close together. A molecule with a small gap was tried at other total moments. Other methods began from r²SCAN+rVV10's moments, and on a slab kept an open shell's total. The lowest state is given, and that search can miss a lower one. The values in HSE06-D3(BJ), rev-vdW-DF2 and RPBE are such single points on r²SCAN+rVV10's structures, and not those methods' own minima or saddles. RPBE has no dispersion term, so can put a state that dispersion binds, as it does a large adsorbed molecule, far too high. Short launches in RPBE start each run, seed its spins, and print the charges of r²SCAN+rVV10's orbitals, which they then hold still. Their energies and forces, of which VASP can warn, aren't used. HSE06's exact exchange is on VASP's coarser grid (PRECFOCK = Fast), which by an estimate puts about 1% of such cases off by 0.02 to 0.05 eV, or over 10% of a small value.", "search": "Paths were searched with the potential PET-MAD (PET-MAD-S 1.6, learned from r²SCAN without spin), with D3(BJ) added. From 1 choice of reacting atoms it relaxed 80 poses with the bonds half made, tried to climb from 16 of them to saddles, and drove the bonds from 26 other starts, and found 0 paths. 2 of the lowest paths were then tried in DFT. The record gives one that runs downhill from the gas if there is one, and otherwise the lowest, preferring those without side reactions. Each saddle has a negative curvature in DFT, and was followed down on both sides. A lower path, or another reaction altogether, may exist. Any barrier between the gas and the path's start wasn't searched for in DFT. Beside those counts, a second search from 40 new starts, with another learned potential, offered DFT two further paths. The path that is given came from it. The lowest product was also sought by a second search, from new starts.", "clusters": "A value “on a cluster” is the slab's in HSE06-D3(BJ), plus the named method's less HSE06-D3(BJ)'s on CH9F2Ge4O, which is cut from each structure around the reacting atoms, with H on its 8 cut bonds. A gas is its own cluster. Those runs are PySCF's, all-electron and scalar-relativistic (X2C), with density fitting and no counterpoise correction. The functionals are in x2c-TZVPPall with added diffuse functions, and the VV10 and rVV10 terms are evaluated on densities that were converged without them. Whatever the cluster leaves out, such as most of a molecule's binding by dispersion, stays the hybrid's. As a test of the cut, the change from r²SCAN+rVV10 to HSE06-D3(BJ) in the barrier differs by 0.04 eV between cluster and slab, or 3% of that value. In six steps of deposition, ωB97M-V's values on a cluster lay a mean 0.07 eV (6%) from its values on the whole slab in our DFT code, mostly binding more, and 0.19 eV (25%) for one adsorption.", "zero_point_terms": "They are harmonic, from the vibrations of 9 atoms at and around the reacting bonds, with all the others held. DFT's are from central differences of 0.03 Å, which soften the turning of an X–H, so that a free H₂'s or HF's reads up to about 200i cm⁻¹. "}, "known_errors": ["For five abstractions of H from silanes and germane by H or Br atoms in the gas, whose measured activation energies are 0.03 to 0.22 eV, r²SCAN+rVV10 and HSE06-D3(BJ) gave no barrier, and CCSD(T) on r²SCAN+rVV10's paths was 67% too low, so all missed our mark. These checks, and any counts of repeated searches, are from calculations in our DFT code, another code. The quickest 26 of 28 steps that were searched afresh in both codes had the same sort of outcome, though in one a search found only a part of the path. Their r²SCAN+rVV10 barriers and other energies differed by a mean 0.018 eV (under 2%), and by at most 0.05 eV but for two reaction energies (0.13 and 0.28 eV), whose searches probably found different products. The other 2 weren't compared.", "In a random 44 steps with a whole barrier, a harder search from another seed moved that by a mean 0.04 eV (3%), and lowered no highest saddle by over 0.05 eV, but in two it found only a barrier 0.3 or 0.5 eV (5 or 48%) higher. Of eight with a partial or stray path, it lowered one by 1.05 eV (75% of those barriers' mean). Of 11 with no barrier, it gave a saddle in one. ", "Energies are electronic ones, extrapolated to no smearing, with no zero-point, thermal or entropy terms and no spin–orbit coupling. They hold for this slab and coverage, and the slab's size wasn't varied for this case."], "doubts": ["Semilocal DFT spreads an unpaired electron too widely, which usually lowers a radical's barriers, and can remove them."], "reacting_bonds": {"mechanism_searched": "The reacting Ge atom takes F from the molecule, whose rest leaves as a radical.", "site_and_mechanism": "directly", "bonds_to_form": ["Ge49–F82"], "bonds_to_break": ["F82–C80"]}, "outcome": "One saddle was found on the path.", "values": [{"quantity": "barrier", "definition": "The energy of the saddle less that of the path's start.", "eV": {"r²SCAN+rVV10": 1.2, "HSE06-D3(BJ)": 1.48, "rev-vdW-DF2": 1.05, "RPBE": 1.17, "ωB97M-V on a cluster": 1.65}, "agreement": "The slab's 3 methods with dispersion span 0.43 eV, or 36% of r²SCAN+rVV10's value.", "zero_point_term_to_add_eV": {"r²SCAN+rVV10": -0.08}}, {"quantity": "saddle's energy from the gas", "definition": "The energy of the saddle less that of the reactants apart. It's negative where the saddle lies below the gas's level.", "eV": {"r²SCAN+rVV10": 0.97, "HSE06-D3(BJ)": 1.25, "rev-vdW-DF2": 0.85, "RPBE": 1.35, "ωB97M-V on a cluster": 1.43}, "agreement": "The slab's 3 methods with dispersion agree on the sign, and span 0.40 eV, or 41% of r²SCAN+rVV10's value. RPBE, without dispersion, has the same sign as r²SCAN+rVV10.", "zero_point_term_to_add_eV": {"r²SCAN+rVV10": -0.07}}, {"quantity": "reverse barrier", "definition": "The energy of the saddle less that of the path's end.", "eV": {"r²SCAN+rVV10": 0.84, "HSE06-D3(BJ)": 0.95, "rev-vdW-DF2": 0.62, "RPBE": 0.75, "ωB97M-V on a cluster": 1.2}, "agreement": "The slab's 3 methods with dispersion span 0.33 eV, or 39% of r²SCAN+rVV10's value.", "zero_point_term_to_add_eV": {"r²SCAN+rVV10": -0.01}}, {"quantity": "largest rise", "definition": "Each method's own largest rise from one state to a later one, between the reactants and the products, among the states that it calculated. In r²SCAN+rVV10 it's from the path's start to the saddle.", "eV": {"r²SCAN+rVV10": 1.2, "HSE06-D3(BJ)": 1.48, "rev-vdW-DF2": 1.05, "RPBE": 1.35, "ωB97M-V on a cluster": 1.65}, "agreement": "The slab's 3 methods with dispersion span 0.43 eV, or 36% of r²SCAN+rVV10's value.", "zero_point_term_to_add_eV": {"r²SCAN+rVV10": -0.08}}, {"quantity": "adsorption energy", "definition": "The energy of the path's start less that of the reactants apart. It's negative where the gas binds, before it reacts. Only places near the reacting sites were searched.", "eV": {"r²SCAN+rVV10": -0.24, "HSE06-D3(BJ)": -0.23, "rev-vdW-DF2": -0.19, "RPBE": 0.17, "ωB97M-V on a cluster": -0.22}, "agreement": "The slab's 3 methods with dispersion agree on the sign, and span 0.05 eV, or 21% of r²SCAN+rVV10's value. RPBE, without dispersion, has the opposite sign to r²SCAN+rVV10.", "zero_point_term_to_add_eV": {"r²SCAN+rVV10": 0.01}}, {"quantity": "reaction energy", "definition": "The energy of the products apart less that of the reactants apart. It's negative where the step releases energy. The surface after was relaxed from this path's end, and may not be in its lowest form.", "eV": {"r²SCAN+rVV10": 0.45, "HSE06-D3(BJ)": 0.57, "rev-vdW-DF2": 0.51, "RPBE": 0.46, "ωB97M-V on a cluster": 0.51}, "agreement": "The slab's 3 methods with dispersion agree on the sign, and span 0.12 eV, or 27% of r²SCAN+rVV10's value. RPBE, without dispersion, has the same sign as r²SCAN+rVV10.", "zero_point_term_to_add_eV": {"r²SCAN+rVV10": -0.1}}, {"quantity": "reaction energy before anything leaves", "definition": "The energy of the path's end less that of the reactants apart.", "eV": {"r²SCAN+rVV10": 0.13, "HSE06-D3(BJ)": 0.3, "rev-vdW-DF2": 0.23, "RPBE": 0.59, "ωB97M-V on a cluster": 0.23}, "agreement": "The slab's 3 methods with dispersion agree on the sign, and span 0.17 eV, or 131% of r²SCAN+rVV10's value. RPBE, without dispersion, has the same sign as r²SCAN+rVV10.", "zero_point_term_to_add_eV": {"r²SCAN+rVV10": -0.06}}, {"quantity": "desorption energy of what leaves", "definition": "The energy of the products apart less that of the path's end. It includes the surface's relaxation afterwards, and no barrier to it was searched for.", "eV": {"r²SCAN+rVV10": 0.32, "HSE06-D3(BJ)": 0.27, "rev-vdW-DF2": 0.28, "RPBE": -0.13, "ωB97M-V on a cluster": 0.28}, "agreement": "The slab's 3 methods with dispersion agree on the sign, and span 0.05 eV, or 16% of r²SCAN+rVV10's value. RPBE, without dispersion, has the opposite sign to r²SCAN+rVV10.", "zero_point_term_to_add_eV": {"r²SCAN+rVV10": -0.03}}], "rate_constants": {"about": "log₁₀ of rates in s⁻¹ over one saddle at one site, by harmonic transition-state theory. Each takes its method's energies, and r²SCAN+rVV10's quantum vibrations of the atoms that the zero-point terms cover, with those under 50 cm⁻¹ raised to that. The spread is that of the methods with dispersion. It isn't the whole error, since tunnelling, other paths, anharmonic motion and the other atoms' entropy are left out. None is given where a barrier is too low for the theory, or from a molecule that the method binds by under 3kT. They haven't been checked against measurements, and aren't rates of growth or etching.", "tables": [{"of": "From the gas over the saddle. It's for a free site and an ideal gas at 1 Torr, and holds while adsorbed molecules mostly desorb again. None is given where they would mostly fill the site.", "rates": [{"celsius": 25, "log10_per_second": {"r²SCAN+rVV10": -13.6, "HSE06-D3(BJ)": -18.4, "rev-vdW-DF2": -11.7, "RPBE": -20.0, "ωB97M-V on a cluster": -21.5}, "spread_in_decades": 9.8}, {"celsius": 250, "log10_per_second": {"r²SCAN+rVV10": -6.6, "HSE06-D3(BJ)": -9.3, "rev-vdW-DF2": -5.5, "RPBE": -10.2, "ωB97M-V on a cluster": -11.1}, "spread_in_decades": 5.6}, {"celsius": 600, "log10_per_second": {"r²SCAN+rVV10": -2.6, "HSE06-D3(BJ)": -4.2, "rev-vdW-DF2": -1.9, "RPBE": -4.8, "ωB97M-V on a cluster": -5.3}, "spread_in_decades": 3.4}]}, {"of": "From the path's start over the saddle. The molecule can desorb instead, so this doesn't rank gases by how readily they react.", "rates": [{"celsius": 25, "log10_per_second": {"r²SCAN+rVV10": -6.7, "HSE06-D3(BJ)": -11.4, "rev-vdW-DF2": -4.0, "RPBE": null, "ωB97M-V on a cluster": -14.3}, "spread_in_decades": 10.3}, {"celsius": 250, "log10_per_second": {"r²SCAN+rVV10": 1.6, "HSE06-D3(BJ)": -1.1, "rev-vdW-DF2": 3.1, "RPBE": null, "ωB97M-V on a cluster": -2.7}, "spread_in_decades": 5.8}, {"celsius": 600, "log10_per_second": {"r²SCAN+rVV10": 6.1, "HSE06-D3(BJ)": null, "rev-vdW-DF2": null, "RPBE": null, "ωB97M-V on a cluster": null}}]}, {"of": "Backwards from the path's end over the saddle. The molecule can desorb instead, so this doesn't rank gases by how readily they react.", "rates": [{"celsius": 25, "log10_per_second": {"r²SCAN+rVV10": -1.6, "HSE06-D3(BJ)": -3.6, "rev-vdW-DF2": 2.0, "RPBE": null, "ωB97M-V on a cluster": -7.8}, "spread_in_decades": 9.8}, {"celsius": 250, "log10_per_second": {"r²SCAN+rVV10": 4.4, "HSE06-D3(BJ)": 3.3, "rev-vdW-DF2": 6.5, "RPBE": null, "ωB97M-V on a cluster": 0.9}, "spread_in_decades": 5.6}, {"celsius": 600, "log10_per_second": {"r²SCAN+rVV10": 7.6, "HSE06-D3(BJ)": 6.9, "rev-vdW-DF2": 8.8, "RPBE": null, "ωB97M-V on a cluster": 5.5}, "spread_in_decades": 3.3}]}]}, "notes": ["A separate search over sites and conformers found no product of this equation alone that lies more than 0.05 eV below this path's."], "states": {"about": "All of these are r²SCAN+rVV10's, unless a key names another method. An atom's number is its place in the cell, and a bonded neighbour is any atom within about 1.3 times the sum of the covalent radii, which at a saddle can be a mere contact. Energies count from the surface before the step, with any arriving gas far away. An imaginary wavenumber is from DFT's curvature along a direction that the optimiser's model gave, so its size is roughly a lower limit. Stiff vibrations are the harmonic ones above 1300 cm⁻¹, of the atoms around the reacting bonds alone. An atom's moment is that within its Voronoi cell. A slab's gap and edges are those of the whole thin slab at its k-points, surface states and underside included, so they aren't the material's own. Those points omit Γ, so they can overstate even the slab's gap, and serve only to compare states. Where a molecule has no bound empty level, its LUMO is a state of its box. The dipole is the whole cell's, and is positive where its positive end is on top. Bader's charges are left out where their basins were doubtful, and on a slab with covalent bonds between like atoms, where their signs can mislead. Hirshfeld's are on another scale, and are usually several times smaller. ", "in_order": [{"state": "the surface before the step", "is": "a minimum", "stiff_vibrations_per_cm": [2076], "bonded_neighbours_Å": {"Ge49": "Ge41 2.46, Ge42 2.46, Ge52 2.52"}, "hirshfeld_charges_e": {"Ge49": 0.02}, "moments_muB": {"cell": 1.0, "Ge49": 0.58}, "gap_eV": {"r²SCAN+rVV10": 0.73, "HSE06-D3(BJ)": 1.08}, "band_edges_from_the_vacuum_eV": {"r²SCAN+rVV10": {"highest_filled": -4.94, "lowest_empty": -4.2}, "HSE06-D3(BJ)": {"highest_filled": -5.12, "lowest_empty": -4.04}}, "dipole_e_Å": -0.04}, {"state": "the arriving gas", "is": "a molecule of COF₂", "lengths_Å": {"F82–C80": 1.32}, "stiff_vibrations_per_cm": [1967], "bonded_neighbours_Å": {"C80": "O81 1.17, F82 1.32, F83 1.32", "F82": "C80 1.32"}, "hirshfeld_charges_e": {"C80": 0.34, "F82": -0.06}, "homo_lumo_gap_eV": {"r²SCAN+rVV10": 7.49, "HSE06-D3(BJ)": 9.05}}, {"state": "the path's start", "is": "a minimum", "energy_eV": -0.24, "lengths_Å": {"Ge49–F82": 3.87, "F82–C80": 1.32}, "stiff_vibrations_per_cm": [1940, 2073], "bonded_neighbours_Å": {"Ge49": "Ge41 2.46, Ge42 2.46, Ge52 2.52", "C80": "O81 1.18, F83 1.32, F82 1.32", "F82": "C80 1.32"}, "hirshfeld_charges_e": {"Ge49": -0.01, "C80": 0.33, "F82": -0.05}, "moments_muB": {"cell": 1.0, "Ge49": 0.55}, "gap_eV": {"r²SCAN+rVV10": 0.65, "HSE06-D3(BJ)": 0.99}, "dipole_e_Å": 0.08}, {"state": "the saddle", "is": "a saddle", "energy_eV": 0.97, "lengths_Å": {"Ge49–F82": 2.16, "F82–C80": 1.53}, "angles_deg": {"C80–F82–Ge49": 122}, "imaginary_wavenumber_per_cm": 542, "stiff_vibrations_per_cm": [1742, 2091], "bonded_neighbours_Å": {"Ge49": "F82 2.16, Ge42 2.43, Ge41 2.44, Ge52 2.50", "C80": "O81 1.19, F83 1.35, F82 1.53", "F82": "C80 1.53, Ge49 2.16"}, "hirshfeld_charges_e": {"Ge49": 0.11, "C80": 0.22, "F82": -0.11}, "moments_muB": {"cell": 1.0, "C80": 0.41, "Ge49": 0.19}, "gap_eV": {"r²SCAN+rVV10": 0.68, "HSE06-D3(BJ)": 1.03}, "dipole_e_Å": -0.23}, {"state": "the path's end", "is": "a minimum", "energy_eV": 0.13, "lengths_Å": {"Ge49–F82": 1.79, "F82–C80": 2.54}, "stiff_vibrations_per_cm": [1880, 2086], "bonded_neighbours_Å": {"Ge49": "F82 1.79, Ge41 2.45, Ge42 2.45, Ge52 2.51", "C80": "O81 1.17, F83 1.32", "F82": "Ge49 1.79"}, "hirshfeld_charges_e": {"Ge49": 0.18, "C80": 0.23, "F82": -0.25}, "moments_muB": {"cell": 1.0, "C80": 0.66, "O81": 0.16, "F83": 0.14}, "gap_eV": {"r²SCAN+rVV10": 1.21, "HSE06-D3(BJ)": 1.66}, "dipole_e_Å": -0.14}, {"state": "the surface after the step", "is": "a minimum", "lengths_Å": {"Ge49–F82": 1.77}, "stiff_vibrations_per_cm": [2091], "bonded_neighbours_Å": {"Ge49": "F82 1.77, Ge41 2.45, Ge42 2.45, Ge52 2.51", "F82": "Ge49 1.77"}, "hirshfeld_charges_e": {"Ge49": 0.18, "F82": -0.26}, "gap_eV": {"r²SCAN+rVV10": 1.39, "HSE06-D3(BJ)": 1.75}, "band_edges_from_the_vacuum_eV": {"r²SCAN+rVV10": {"highest_filled": -5.22, "lowest_empty": -3.83}, "HSE06-D3(BJ)": {"highest_filled": -5.41, "lowest_empty": -3.66}}, "dipole_e_Å": -0.24}, {"state": "the leaving gas", "is": "a molecule of COF", "stiff_vibrations_per_cm": [1920], "bonded_neighbours_Å": {"C80": "O81 1.17, F83 1.33"}, "hirshfeld_charges_e": {"C80": 0.22}, "moments_muB": {"molecule": 1.0, "C80": 0.67, "O81": 0.17, "F83": 0.15}, "homo_lumo_gap_eV": {"r²SCAN+rVV10": 2.94, "HSE06-D3(BJ)": 4.02}}]}, "structures": {"about": "Positions in Å of the reacting groups and the atoms that hold them, with the vacuum along +z. The minima and saddles are r²SCAN+rVV10's. The slab is periodic in its plane, so two bonded atoms may be printed a cell apart.", "the path's start": "Ge41 4.32 4.17 14.03; Ge42 7.14 7.00 14.05; Ge49 6.19 5.12 15.32; Ge52 7.97 3.34 15.28; C80 5.63 7.74 17.73; O81 5.66 8.53 16.86; F82 6.66 7.35 18.45; F83 4.56 7.12 18.18", "the saddle": "Ge41 4.27 4.15 14.01; Ge42 7.17 7.02 14.00; Ge49 6.24 5.08 15.12; Ge52 8.00 3.32 15.27; C80 5.13 7.08 17.42; O81 5.33 8.04 16.73; F82 5.92 5.81 17.13; F83 3.90 6.60 17.71", "the path's end": "Ge41 4.29 4.15 14.02; Ge42 7.16 7.02 14.03; Ge49 6.21 5.10 15.21; Ge52 7.98 3.33 15.29; C80 5.64 7.92 17.67; O81 5.58 8.48 16.64; F82 5.77 5.51 16.89; F83 4.63 7.61 18.46"}, "run_times": ["search for the step's paths with the learned potential PET-MAD and D3(BJ) (83 atoms): 3,450 s on 16 vCPUs (AMD EPYC).", "starts for a second search with the learned potential PET-MAD and D3(BJ) (83 atoms): 323 s on 8 vCPUs (AMD EPYC).", "searches for saddles and their ends with a learned potential, and not DFT (83 atoms): 22 s on one shared H100.", "single points on a second search's paths with the learned potential PET-MAD and D3(BJ) (83 atoms): 47 s on 4 vCPUs (Intel Xeon).", "search for the lowest product with the learned potential PET-MAD and D3(BJ) (83 atoms): 78 s on 16 vCPUs (Intel Xeon).", "first guesses at the step's saddles with the learned potential PET-MAD and D3(BJ) (83 atoms): 162 s on 16 vCPUs (Intel Xeon).", "relaxations with a learned potential, and not DFT (80 atoms): 8 s on one shared H100.", "checks of the proposed structures with the learned potential PET-MAD and D3(BJ) (83 atoms): 23 s on 8 vCPUs (Intel Xeon).", "single points of a molecule or a capped cluster in HSE06-D3(BJ), ωB97M-V, r²SCAN+rVV10, in a triple-zeta basis, in PySCF, 4 runs (3 to 14 atoms): 21 to 186 s each on 8 vCPUs (AMD EPYC, Intel Xeon).", "single points of a molecule or a capped cluster in HSE06-D3(BJ), ωB97M-V, r²SCAN+rVV10, in a triple-zeta basis, in PySCF, 3 runs (17 atoms): 370 to 396 s each on 16 vCPUs (Intel Xeon)."]}